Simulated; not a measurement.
{"formula": "NiRhAs", "space_group": "P4/nmm", "property": "Bader charges", "method": {"name": "r²SCAN, with Bader's analysis of the density", "program": "our DFT code", "known_error": "In our tests on over 100 crystals, our DFT code's and VASP's mean charges of an element differed by 0.01 e in the median, and by about 0.3 e at most, in perchlorates, where our DFT code's match a calculation with all the electrons."}, "notes": ["A Bader charge is not an oxidation state: in a salt it's usually smaller, and in an alloy it also counts how the atoms share the space.", "Our own script averages the atoms' charges, and gives any maximum of the density on a bond between two like atoms of a non-metal or metalloid to those atoms.", "Electrons between the atoms, as in an electride, count as an atom's unless the density has a maximum there."], "values": {"mean_charges_e": {"Ni": 0.11, "Rh": -0.05, "As": -0.06}, "mean_basin_volumes_Å3": {"Ni": 10.1, "Rh": 15.3, "As": 13.8}}, "structure": {"origin_choice": 2, "cell": {"a": 3.586, "c": 6.105}, "sites": [["Ni", "2a", 0.75, 0.25, 0], ["Rh", "2c", 0.25, 0.25, 0.3617], ["As", "2c", 0.25, 0.25, 0.7493]], "relaxed_in": "r²SCAN", "starting_structure": "a measured one from the Crystallography Open Database"}, "ground_state": {"method": "r²SCAN", "program": "our DFT code", "energy_above_hull_meV_per_atom": 0, "magnetic_order": "none"}, "run_times": {"this_property": ["Our DFT code, r²SCAN single point with Bader charges (6 atoms, 1,152 k-points): 28 s on 4 vCPUs (AMD EPYC)."]}}